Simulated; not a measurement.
{"material": "amorphous SiO₂/largely crystalline HfO₂ with an oxide layer of Ra, at 3.6×10¹⁴ cations/cm²", "family": "thinner and thicker dipole layers between amorphous silica and largely crystalline hafnia", "design": {"dopant": "Ra", "codopant": null, "share": 50, "cations": 4}, "added_cations_1e14_per_cm2": {"Ra": 3.63}, "method": "Learned potentials made this structure. NEP89 quenched the two films, and PET-MAD relaxed them, and then, with every mass set to 25 u, melted the middle of the stack at 5000 K, held it at 3200 K for 4.5 ps, cooled it to 1400 K in 9 ps and then to 100 K, and relaxed it. r²SCAN at 500 eV (PAW, Γ point, dipole correction) then relaxed it for up to 12 steps, towards 0.12 eV/Å. Atoms tagged 0 stayed where the potentials put them, and those tagged 2 moved as one body. The undoped stacks' and crystalline oxides' values were calculated beforehand in the DFT code, with the same PAW files. A threshold shift is the vacuum step of a blank, which is the same stack with a layer of HfO₂, less this stack's. The blank's layer has as many cations as this one. What HSE06 adds to the blank is taken from a blank with eight. No cell was tested for whether bonds still join the silica to the hafnia.", "check_against_measurements": "At this dose the method failed its check. With La, Al and Y, mean shifts from the blank were 0.165 V off, where predicting no shift gives 0.166, though the three came out in the measured order. From the stack with no layer, which wasn't the check's zero, they were 0.05 V off. The measured values were interpolated or scaled from other doses, and the other elements and quantities are unchecked at this one. No measured shift was compared for Ra.", "limits": "There is no silicon channel, gate metal or fixed charge, and the layer was put at the interface by hand. The potentials have no explicit long-range electrostatics. PET-MAD's energies favour large dipoles more than r²SCAN's do, so it probably exaggerates differences between layers. The slab's free faces can set its gap. The melt's height is fixed by an assumed volume for each oxide, which the added thickness mostly repeats.", "note": "This is one small glass. Its step scatters from glass to glass by 0.6 to 1.2 V, depending on the layer, so only the mean of many is a prediction. A state's shares are as the DFT code divides it among the atoms, and another division would give other shares.", "zero_of_the_shifts": "The blank only adds HfO₂ to HfO₂, which should shift nothing, yet its vacuum step lies 0.21 ± 0.05 V from that of the stack with no layer, for an unknown cause. So the zero of these shifts is unsure by about that much, and those from the blank were mostly more negative than the measured ones.", "threshold_shift_of_all_cells_V": {"mean": -0.875, "standard_error": 0.082, "cells": 128, "mean_from_the_stack_with_no_layer": -0.662}, "r2SCAN": {"vacuum_step_hafnia_less_silica_eV": -0.017, "slab_gap_eV": 3.901, "highest_filled_state_shares": {"O": 0.95, "Si": 0.0, "Hf": 0.05, "Ra": 0.0}, "lowest_empty_state_shares": {"O": 0.59, "Si": 0.07, "Hf": 0.29, "Ra": 0.05}, "threshold_shift_V": -0.905, "largest_force_left_eV_per_angstrom": 0.088, "dopants": {"Ra": {"effective_coordination_number": 6.53, "oxygen_bond_angstrom": 2.815, "share_of_its_oxygens_on_Si": 0.26, "share_of_its_oxygens_on_Hf": 0.87}}, "Si_O_Si_bridges": 44, "oxygens_on_one_Si": 9, "O_O_bonds": 0}, "structure_from_the_learned_potentials": {"cell_angstrom": [10.5, 10.5, 29.0], "elements": "O O Si Si Si O O O Si O O Si O O Si O Si O Si Si O O O O O Si O Si O O O O Si O Si Si O O Si O O O O Si O O O O O O Si O O Si O O O O O O Si O Si O Si Si O O O Si Si O O O O O O O Hf O O Hf O Hf O Hf Hf O Hf O Hf Hf O O Hf O O O Hf O O O O O O Hf O O Hf O O Hf O O Hf O Hf O Hf O Hf Hf Hf O Hf O Hf O O O Hf O O O O O O O O O Hf O O Hf O Ra Ra O O Ra Ra O", "tags": "11100011100110011011101000011110000000100010011110101111001111101011100022111121112122111221121122212221122111211111211112212211121212112211111211111111", "positions_angstrom": [[2.688, 7.059, 14.712], [0.18, 0.955, 9.926], [0.895, 6.917, 11.335], [5.177, 0.056, 7.159], [10.236, 8.836, 7.545], [8.065, 0.122, 8.858], [5.466, 0.825, 11.158], [0.745, 0.45, 12.587], [8.591, 3.561, 12.306], [1.141, 4.42, 7.939], [4.697, 5.555, 5.979], [3.144, 6.144, 13.412], [10.083, 2.886, 12.234], [2.021, 5.082, 5.574], [1.091, 3.98, 6.372], [0.987, 8.537, 11.657], [1.936, 6.531, 16.074], [6.965, 6.523, 7.122], [9.415, 10.418, 9.79], [4.889, 4.833, 9.831], [1.218, 6.408, 9.819], [5.476, 10.496, 8.722], [8.197, 6.801, 9.54], [4.266, 1.364, 6.76], [8.49, 2.088, 7.129], [3.159, 6.142, 6.104], [2.283, 10.496, 5.789], [4.747, 10.232, 10.162], [4.386, 6.897, 12.727], [1.962, 2.199, 11.041], [5.384, 6.184, 10.565], [9.384, 10.019, 6.749], [2.674, 8.983, 6.302], [4.204, 9.258, 6.88], [2.622, 1.268, 6.772], [8.585, 3.684, 6.786], [8.774, 4.814, 7.966], [2.877, 6.382, 7.692], [1.861, 1.01, 9.906], [6.706, 0.15, 6.553], [2.934, 7.616, 5.42], [1.292, 8.655, 7.134], [9.666, 9.145, 13.63], [8.154, 0.487, 7.28], [1.854, 2.555, 6.194], [9.101, 9.943, 11.319], [3.254, 4.748, 9.642], [3.488, 4.66, 13.978], [3.106, 10.498, 10.364], [9.471, 7.399, 7.352], [5.904, 2.319, 11.655], [7.084, 4.106, 6.195], [7.258, 7.158, 11.921], [0.99, 2.073, 12.356], [4.988, 8.691, 10.589], [1.861, 6.135, 12.381], [10.009, 3.853, 5.939], [5.543, 4.683, 8.342], [2.476, 7.31, 17.385], [9.824, 6.647, 11.682], [8.361, 6.298, 11.051], [5.324, 2.422, 13.165], [10.409, 9.597, 12.29], [2.164, 1.002, 8.332], [5.524, 7.517, 11.655], [2.068, 5.464, 8.755], [3.987, 2.714, 15.749], [5.364, 3.504, 10.694], [8.282, 4.696, 11.184], [8.352, 6.4, 7.985], [6.032, 5.204, 6.869], [10.206, 9.215, 9.126], [9.32, 3.276, 21.935], [1.814, 10.136, 21.316], [9.088, 1.411, 19.822], [8.393, 4.218, 13.785], [1.752, 2.424, 13.716], [5.694, 6.356, 18.134], [3.256, 8.537, 21.765], [7.253, 4.029, 19.409], [4.6, 4.01, 18.342], [6.225, 10.008, 17.07], [9.898, 8.62, 23.58], [5.789, 3.532, 20.676], [1.844, 1.541, 23.241], [3.025, 1.5, 21.578], [9.302, 5.353, 15.305], [4.737, 5.527, 20.586], [5.309, 3.642, 14.758], [4.074, 3.318, 21.731], [8.631, 1.357, 21.73], [9.253, 10.115, 18.962], [3.302, 7.723, 19.812], [6.755, 4.692, 22.476], [5.865, 0.106, 20.799], [0.346, 6.558, 15.776], [9.71, 6.97, 21.694], [7.157, 7.683, 23.506], [5.882, 6.556, 22.554], [4.522, 0.56, 17.02], [9.825, 10.111, 21.44], [1.449, 3.492, 21.442], [1.925, 8.588, 23.395], [6.709, 2.007, 21.567], [10.484, 0.256, 17.577], [0.571, 6.863, 23.155], [1.668, 6.752, 21.456], [2.608, 1.674, 19.572], [6.356, 7.779, 19.504], [5.148, 1.735, 19.689], [1.837, 4.967, 23.464], [3.833, 2.162, 17.987], [7.806, 0.437, 17.745], [7.302, 8.261, 17.642], [7.686, 8.684, 13.677], [6.658, 2.944, 16.173], [8.664, 5.18, 21.696], [7.841, 8.999, 20.068], [2.06, 3.42, 15.437], [2.046, 5.251, 19.531], [0.469, 6.678, 19.836], [2.968, 5.113, 21.756], [0.456, 3.325, 23.135], [5.613, 5.331, 15.789], [8.327, 8.479, 22.101], [9.84, 1.36, 23.423], [6.469, 7.081, 16.241], [9.625, 5.287, 19.872], [7.896, 7.049, 14.761], [7.324, 10.273, 22.099], [3.629, 6.035, 18.659], [9.861, 5.15, 23.476], [5.887, 8.8, 12.852], [5.341, 8.328, 21.318], [7.328, 6.733, 21.032], [8.146, 5.415, 16.874], [3.886, 6.703, 22.816], [4.252, 10.46, 22.003], [7.204, 9.982, 15.089], [5.177, 8.496, 15.971], [6.567, 4.338, 17.588], [1.992, 2.248, 17.041], [7.533, 2.38, 11.905], [0.632, 10.21, 23.029], [10.491, 8.377, 19.07], [0.282, 3.089, 18.925], [2.24, 9.737, 18.201], [2.471, 5.069, 16.569], [5.472, 9.57, 19.035], [9.184, 1.239, 15.587], [4.03, 10.227, 14.021], [0.02, 3.809, 15.649]]}, "structure_after_r2SCAN": {"cell_angstrom": [10.5, 10.5, 29.0], "elements": "O O Si Si Si O O O Si O O Si O O Si O Si O Si Si O O O O O Si O Si O O O O Si O Si Si O O Si O O O O Si O O O O O O Si O O Si O O O O O O Si O Si O Si Si O O O Si Si O O O O O O O Hf O O Hf O Hf O Hf Hf O Hf O Hf Hf O O Hf O O O Hf O O O O O O Hf O O Hf O O Hf O O Hf O Hf O Hf O Hf Hf Hf O Hf O Hf O O O Hf O O O O O O O O O Hf O O Hf O Ra Ra O O Ra Ra O", "tags": "11100011100110011011101000011110000000100010011110101111001111101011100022111121112122111221121122212221122111211111211112212211121212112211111211111111", "positions_angstrom": [[2.43, 6.888, 14.531], [0.164, 0.939, 9.89], [0.745, 6.849, 11.272], [5.177, 0.056, 7.159], [10.236, 8.836, 7.545], [8.065, 0.122, 8.858], [5.341, 0.692, 11.149], [0.603, 0.38, 12.617], [8.454, 3.448, 12.167], [1.141, 4.42, 7.939], [4.697, 5.555, 5.979], [3.004, 6.098, 13.198], [9.915, 2.764, 11.933], [2.021, 5.082, 5.574], [1.091, 3.98, 6.372], [0.799, 8.447, 11.711], [1.648, 6.332, 15.856], [6.965, 6.523, 7.122], [9.399, 10.411, 9.785], [4.839, 4.721, 9.825], [1.16, 6.431, 9.739], [5.476, 10.496, 8.722], [8.104, 6.792, 9.519], [4.266, 1.364, 6.76], [8.49, 2.088, 7.129], [3.159, 6.142, 6.104], [2.283, 10.496, 5.789], [4.688, 10.128, 10.108], [4.053, 7.134, 12.524], [1.933, 2.066, 11.099], [5.291, 6.042, 10.616], [9.384, 10.019, 6.749], [2.674, 8.983, 6.302], [4.204, 9.258, 6.88], [2.622, 1.268, 6.772], [8.585, 3.684, 6.786], [8.774, 4.814, 7.966], [2.877, 6.382, 7.692], [1.839, 0.939, 9.905], [6.706, 0.15, 6.553], [2.934, 7.616, 5.42], [1.292, 8.655, 7.134], [9.392, 9.114, 13.614], [8.154, 0.487, 7.28], [1.854, 2.555, 6.194], [9.016, 9.937, 11.276], [3.209, 4.684, 9.611], [3.618, 4.672, 13.545], [3.037, 10.354, 10.296], [9.471, 7.399, 7.352], [5.75, 2.184, 11.647], [7.084, 4.106, 6.195], [7.124, 7.028, 11.9], [0.8, 2.001, 12.298], [4.959, 8.561, 10.366], [1.691, 5.974, 12.23], [10.009, 3.853, 5.939], [5.543, 4.683, 8.342], [2.167, 7.079, 17.188], [9.692, 6.515, 11.596], [8.215, 6.201, 11.008], [5.156, 2.245, 13.141], [10.233, 9.54, 12.321], [2.164, 1.002, 8.332], [5.396, 7.475, 11.556], [2.068, 5.464, 8.755], [3.45, 2.518, 15.663], [5.241, 3.347, 10.627], [8.094, 4.596, 11.069], [8.352, 6.4, 7.985], [6.032, 5.204, 6.869], [10.206, 9.215, 9.126], [8.826, 2.926, 21.878], [1.32, 9.787, 21.259], [8.41, 0.912, 19.73], [8.351, 4.072, 13.662], [1.34, 2.55, 13.687], [5.228, 6.092, 18.063], [2.762, 8.187, 21.708], [6.746, 3.741, 19.37], [4.102, 3.724, 18.244], [5.615, 9.684, 17.017], [9.404, 8.27, 23.523], [5.302, 3.186, 20.63], [1.35, 1.192, 23.184], [2.531, 1.15, 21.521], [8.952, 5.153, 15.31], [4.22, 5.193, 20.522], [4.802, 3.45, 14.695], [3.58, 2.969, 21.674], [8.137, 1.007, 21.673], [8.526, 9.705, 18.659], [2.81, 7.396, 19.749], [6.261, 4.343, 22.418], [5.406, -0.228, 20.73], [0.05, 6.326, 15.553], [9.217, 6.62, 21.637], [6.663, 7.333, 23.449], [5.388, 6.207, 22.498], [3.945, 0.25, 16.88], [9.331, 9.762, 21.383], [0.955, 3.142, 21.384], [1.431, 8.238, 23.338], [6.199, 1.658, 21.531], [9.838, -0.064, 17.436], [0.077, 6.513, 23.098], [1.174, 6.402, 21.399], [2.164, 1.34, 19.538], [5.821, 7.457, 19.48], [4.708, 1.417, 19.59], [1.343, 4.617, 23.407], [3.374, 1.84, 17.951], [7.137, 0.23, 17.576], [6.9, 8.037, 17.642], [7.457, 8.511, 13.688], [6.204, 2.721, 16.113], [8.17, 4.83, 21.639], [7.228, 8.737, 20.058], [1.475, 3.097, 15.59], [1.471, 4.989, 19.289], [-0.082, 6.332, 19.777], [2.474, 4.763, 21.699], [-0.038, 2.975, 23.078], [5.219, 5.096, 15.752], [7.833, 8.13, 22.044], [9.346, 1.01, 23.366], [6.155, 6.793, 16.203], [9.125, 4.914, 19.833], [7.598, 6.838, 14.739], [6.83, 9.923, 22.042], [3.123, 5.768, 18.56], [9.367, 4.801, 23.419], [5.795, 8.765, 12.652], [4.847, 7.978, 21.261], [6.837, 6.402, 20.969], [7.694, 5.195, 16.833], [3.392, 6.353, 22.759], [3.758, 10.111, 21.946], [6.761, 9.731, 15.02], [4.839, 8.163, 15.808], [6.086, 4.084, 17.539], [1.493, 1.898, 17.106], [7.377, 2.266, 11.85], [0.138, 9.86, 22.972], [9.843, 7.962, 18.923], [-0.304, 2.637, 18.952], [1.605, 9.441, 18.238], [2.136, 4.834, 16.271], [4.907, 9.233, 18.948], [8.51, 1.175, 15.524], [3.8, 9.863, 13.888], [-0.501, 3.578, 15.918]]}, "run_times": ["melt and quench of 2 cells with the learned potential PET-MAD, 64 runs (152 atoms): 1,861 to 4,522 s each on 4 vCPUs (AMD EPYC, Intel Xeon).", "r²SCAN relaxation, 128 runs (152 atoms): 225 to 1,373 s each on 16 vCPUs (AMD EPYC, Intel Xeon).", "HSE06 single point, 4 runs (152 atoms): 377 to 443 s each on 16 vCPUs (AMD EPYC)."]}